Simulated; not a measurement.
{"formula": "La6In2C", "space_group": "Fm-3m", "property": "magnetic moments under pressure", "method": {"name": "r²SCAN, from cells of slightly less and more volume with the shape and atoms relaxed, at 0 K", "program": "dft", "known_error": "In our tests of r²SCAN on three strongly magnetic metals, the net moment's fall with pressure was within 12% of the measured one in two of them, but three times too small in YFe₂, and in 29 crystals whose d ln m/d ln V was 1 or more, another meta-GGA found no magnetic order in half, and typically differed by a factor of two in the rest."}, "notes": ["The remaining notes are on the crystal's structure and ground state.", "r²SCAN can give a metal moments that are too large, or that the real one lacks, and can choose the wrong order."], "caution": "The crystal's structure or ground state is in some doubt; see the notes after the results.", "values": {"log_moment_slope_with_log_volume": 0.74, "hydrostatic_bulk_modulus_GPa": 40.4}, "structure": {"cell": {"a": 10.331}, "sites": [["La", "24e", 0.2441, 0, 0], ["In", "8c", 0.25, 0.25, 0.25], ["C", "4a", 0, 0, 0]], "relaxed_in": "r²SCAN", "starting_structure": "a calculated one from the Alexandria database"}, "ground_state": {"method": "r²SCAN", "program": "dft", "energy_above_hull_meV_per_atom": 4, "magnetic_order": "ferromagnetic", "kind_of_order_is_decided_in_this_method": false}, "notes_on_the_results": {"notes": ["With 2% less and more volume (steps of 0.02 in ln V), and the shape and atoms relaxed, in the same magnetic order, the pressure changes by +0.84 and −0.78 GPa, which is a bulk modulus of 40.4 GPa.", "The integral of the spin density's size, which is 0.15 μB per atom, changes by −1.46% when squeezed and by +1.50% when stretched, so d ln m/d ln V is 0.74. The net moment changes by −0.013 and +0.014 μB per formula unit.", "The remaining notes are on the crystal's structure and ground state.", "The magnetic order is undecided, since a rougher run with opposed spins, which are slight within the atomic spheres, ended near or below parallel spins and wasn't followed up."]}, "run_times": {"this_property": ["r²SCAN relaxation in a fixed cell, 3 runs (9 atoms, 7×7×7 k-mesh, spin-polarised, 3 steps): 13 to 30 s each on 16 vCPUs (Intel Xeon), summing to 61 s."]}}